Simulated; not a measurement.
{"formula": "Cu2HgSiTeS3", "space_group": "Cm", "property": "lattice thermal conductivity", "of": {"temperature_K": 300}, "method": {"name": "the phonons' Boltzmann equation with three-phonon, four-phonon and isotope scattering, and wave-like tunnelling between branches, on forces from r²SCAN", "program": "The DFT code, phono3py 4.13 and FourPhonon 1.3, with our own scripts for the force constants", "known_error": "In our test of r²SCAN near 300 K on 7 crystals with such strongly damped phonons, it was typically a factor of 1.4 from the measured value, and mostly too low."}, "notes": ["Te and S are ordered here on sites with like surroundings, over which a real sample may mix them at random. The conductivity is the ordered model's. Scattering by disorder is left out, so the disordered alloy's may be several times lower, above all where it mixes unlike masses.", "The conductivity is a mean over directions, for the perfect lattice as it is at 0 K, whether or not that survives to this temperature.", "The force constants were fitted to the forces in 178 randomly displaced supercells, with Born charges found by perturbation theory with r²SCAN.", "The strongest bonds set the cubic forces' share, which says little of a loosely held atom.", "The carriers' medians are weighted by the heat that each mode carries, and that of the free path needn't be the product of the other two. These medians follow whichever modes still carry the heat, so more scattering can raise them.", "Branches are counted from the lowest at each wavevector.", "The phonons' mesh has 1,458 wavevectors, and a listed mode's share of the heat is that of all its equivalent wavevectors together. The modes nearest Γ also stand for the longer waves that the mesh misses, so their shares, and those of the lowest frequencies, depend on the mesh. The four-phonon rates are sampled at random, so the lifetime and share of a mode that is scattered mostly that way can be far off.", "Tunnelling between branches is in the conductivity, and is left out of the shares of the heat and of the medians.", "Wavevectors q are in the reciprocal axes of the conventional cell.", "The values leave out spin–orbit coupling.", "The remaining notes are on the crystal's structure and ground state.", "r²SCAN puts Cu's and Ag's filled d levels too high, so such a compound's gap is typically 0.6 to 1.1 eV too narrow, and can close."], "caution": "Some of these results are doubtful; see the notes after them.", "structure": {"cell": {"a": 8.026, "b": 7.975, "c": 6.559, "beta": 125.86}, "sites": [["Cu", "4b", 0, 0.2242, 0], ["Hg", "2a", 0.4974, 0, 0.4831], ["Si", "2a", 0.9566, 0, 0.454], ["Te", "2a", 0.341, 0, 0.7563], ["S", "2a", 0.8876, 0, 0.7272], ["S", "4b", 0.348, 0.2834, 0.2122]], "relaxed_in": "r²SCAN", "starting_structure": "a calculated one from the Open Quantum Materials Database"}, "values": {"conductivity_W_per_m_K": 0.87, "conductivity_by_axis_W_per_m_K": {"a": 0.97, "b": 0.93, "c": 0.78}, "principal_conductivities_W_per_m_K": [0.72, 0.93, 0.97], "isotopically_pure_conductivity_W_per_m_K": 0.88, "conductivity_in_100_nm_grains_W_per_m_K": 0.67, "conductivity_by_axis_within_one_100_nm_grain_W_per_m_K": {"a": 0.78, "b": 0.71, "c": 0.61}, "frequency_below_which_heat_is_carried_in_100_nm_grains_cm-1": {"50%": 43, "90%": 89}, "percent_of_heat_by_the_lowest_three_branches_in_100_nm_grains": 56, "lattice_thermal_diffusivity_mm2_per_s": 0.49, "isochoric_heat_capacity_MJ_per_m3_K": 1.77, "heat_carriers": {"median_free_path_nm": 10, "median_speed_km_per_s": 1.6, "median_lifetime_ps": 8.0, "percent_of_heat_capacity_that_carries_half_the_heat": 0.63}, "frequency_below_which_heat_is_carried_cm-1": {"50%": 29, "90%": 83}, "percent_of_heat_by_frequency_cm-1": {"0 to 20": 32, "20 to 40": 27, "40 to 60": 22, "60 to 80": 8, "80 to 100": 6, "100 to 120": 2, "over 120": 4}, "percent_of_heat_by_branch": {"1": 18, "2": 30, "3": 19, "4": 12, "5": 5, "6": 4, "7 to 24": 12}, "modes_that_carry_the_most_heat": [{"branch": 2, "at": "q = (0, 1/9, 0)", "equivalent_wavevectors": 2, "frequency_cm-1": 13, "speed_km_per_s": 2.6, "lifetime_ps": 100, "percent_of_heat": 4.7}, {"branch": 2, "at": "q = (1/9, 0, 0)", "equivalent_wavevectors": 2, "frequency_cm-1": 12, "speed_km_per_s": 2.1, "lifetime_ps": 110, "percent_of_heat": 4.1}, {"branch": 1, "at": "q = (1/9, 1/9, 0)", "equivalent_wavevectors": 4, "frequency_cm-1": 14, "speed_km_per_s": 2.1, "lifetime_ps": 47, "percent_of_heat": 3.0}, {"branch": 3, "at": "q = (0, 0, 1/9)", "equivalent_wavevectors": 2, "frequency_cm-1": 26, "speed_km_per_s": 3.1, "lifetime_ps": 34, "percent_of_heat": 2.8}, {"branch": 2, "at": "q = (1/9, 1/9, 0)", "equivalent_wavevectors": 4, "frequency_cm-1": 19, "speed_km_per_s": 2.2, "lifetime_ps": 39, "percent_of_heat": 2.6}, {"branch": 2, "at": "q = (0, 0, 1/9)", "equivalent_wavevectors": 2, "frequency_cm-1": 17, "speed_km_per_s": 2.2, "lifetime_ps": 60, "percent_of_heat": 2.5}, {"branch": 2, "at": "q = (0, 1/9, 1/9)", "equivalent_wavevectors": 4, "frequency_cm-1": 18, "speed_km_per_s": 1.9, "lifetime_ps": 45, "percent_of_heat": 2.4}, {"branch": 1, "at": "q = (0, 1/9, 0)", "equivalent_wavevectors": 2, "frequency_cm-1": 7, "speed_km_per_s": 1.6, "lifetime_ps": 130, "percent_of_heat": 2.2}], "heat_capacity_weighted_anharmonic_linewidth_percent_of_frequency": 4.9, "cubic_forces_at_classical_thermal_displacements_percent_of_harmonic": 22, "four_phonon_percent_of_heat_carrying_phonons_scattering": 33, "tunnelling_percent_of_conductivity": 12}, "ground_state": {"method": "r²SCAN", "program": "dft", "energy_above_hull_meV_per_atom": 91, "magnetic_order": "none"}, "notes_on_the_results": {"notes": ["The direction of the lowest principal value lies 6° from the normal to a and b.", "The conductivity would be 70% higher without four-phonon scattering, and 1% lower in the relaxation-time approximation. The rise without four-phonon scattering is more than those collisions' share suggests, partly since it rests on modes with little other scattering, which are sampled coarsely.", "Our own correction for the longest sound waves, which phono3py's mesh samples poorly, gives 13% of the conductivity.", "The grains' walls are taken to scatter every phonon. The conductivity in grains includes 0.10 W/(m K) of tunnelling, which was calculated again with the walls' scattering added to the modes' widths. The values by axis within one grain include tunnelling.", "Tunnelling isn't calculated again for the mean values without four-phonon scattering and with one isotope of each element, but is held at 0.10 W/(m K).", "By the fitted force constants, the lowest optical mode at Γ is 30 cm⁻¹, moving the atoms mostly along b, with 58% of its kinetic energy on Hg, 20% on Cu and 17% on Te; and the lowest mode of the waves that double the cell, at q = (0, 0, 1/2), is 25 cm⁻¹, moving the atoms mostly along b, with 87% of its kinetic energy on Hg. Under 40 cm⁻¹ the fit can be off by tens of cm⁻¹, and can hide a weak instability. A mode can be low because its atoms are heavy, so these shares needn't show which atom is held most loosely.", "At 300 K its phonons are strongly damped. Heat then also shifts their frequencies, which is left out, and can change the value by a third or more.", "A separate calculation of its harmonic spectrum, by frozen waves, found no imaginary mode at its own wavevectors."]}, "run_times": {"this_property": ["Drawing of randomly displaced supercells: 2 s on 4 vCPUs (AMD EPYC).", "r²SCAN single point, 76 runs: from 9 s (40 atoms, 2×2×2 k-mesh) to 18 s (40 atoms, 16 k-points) on 16 vCPUs, summing to 16 min.", "r²SCAN single point, 106 runs: from 11 s (24 atoms, 12 k-points) to 39 s (32 atoms, 12 k-points) on 4 vCPUs (AMD EPYC), summing to 42 min.", "r²SCAN DFPT permittivity and Born charges with their ground state (8 atoms, 245 k-points, further k-points of its own for the field's response): 1.7 min on 16 vCPUs (AMD EPYC).", "phono3py and FourPhonon, phonon Boltzmann transport with three-phonon scattering and randomly sampled four-phonon processes, after a fit of force constants to given forces (8 atoms, 1,458 three-phonon q-points): 5.3 min on 16 vCPUs (AMD EPYC).", "Together these used 9.0 vCPU-hours."]}}